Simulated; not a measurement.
{"formula": "InAl3N4", "space_group": "Cm", "property": "doping limits", "method": {"name": "r²SCAN supercells of the charged native defects, at one k-point, corrected for their size, and set against HSE06's band edges", "program": "VASP 6.6.1, with our DFT code for the band edges and the permittivity, and pydefect 0.10.1 for the correction", "known_error": "Where two crystals' limits differed by 0.75 eV or more, the one with the lower value had reached the higher measured carrier density in 26 of 26 p-type pairs, mostly against three oxides, and 36 of 47 n-type ones, and in wide gaps the limits can be too hopeful by 0.7 eV or more."}, "notes": ["The limits are from vacancies of In, Al and N; interstitial In, Al and N; the antisites N on Al, N on In, Al on N, In on N and In on Al. Of the sites of N, only three were calculated. Net charges are in brackets, with any spin. With its electrons paired, each is taken at its usual charges, or, if it has none, at growing charges of both signs, up to one that is too great for it, and beyond 4 only as far as its ions' full charges lead. Unpaired electrons are tried where one of those states has a level for them. A listed state needn't be the defect's stable one anywhere in the gap, and at a high charge may include carriers that the host traps beside it. The supercell has 72 atoms, and its images lie 9.6 Å apart. There, at one mean-value k-point, away from Γ, VASP relaxed 177 defect structures with PBEsol, and then, with r²SCAN, each defect's best at each charge that it held. A relaxation stops, often at its first step in the second functional, once it is predicted to gain under 4 meV more in the first or 8 meV in the second, and that gain is counted. One that runs out of steps may have up to 50 meV left. The size correction (after Kumagai and Oba) uses a static permittivity of 8.7 to 9.7 by axis.", "A limit is the Fermi level at which the first of these native defects costs nothing, and says nothing of whether a dopant dissolves or is shallow.", "The remaining notes are on the crystal's structure and ground state.", "The gap in r²SCAN is typically 20 to 30% too narrow, by our tests."], "caution": "Some of these results are doubtful; see the notes after them.", "structure": {"cell": {"a": 11.774, "b": 3.202, "c": 5.575, "beta": 117.84}, "sites": [["In", "2a", 0, 0, 0], ["Al", "2a", 0.2443, 0, 0.5813], ["Al", "2a", 0.4968, 0, 0.5036], ["Al", "2a", 0.7546, 0, 0.0932], ["N", "2a", 0.2037, 0, 0.2049], ["N", "2a", 0.4232, 0, 0.734], ["N", "2a", 0.6861, 0, 0.6944], ["N", "2a", 0.9375, 0, 0.2983]], "relaxed_in": "r²SCAN", "starting_structure": "an ordered model of a disordered alloy, made by putting other elements into a structure from the Materials Project or the Crystallography Open Database and relaxing it with the learned potential PET-OMat"}, "values": {"host_band_gap_eV": 3.5, "p_type_limit_above_valence_band_eV": 0.32, "n_type_limit_below_conduction_band_eV": -0.34, "growth_for_these_limits": "the one that needs the least gas"}, "ground_state": {"method": "r²SCAN", "program": "our DFT code", "energy_above_hull_meV_per_atom": 85, "magnetic_order": "none"}, "repeats": [{"of": "the study of doping limits", "report": ["With r²SCAN, our DFT code recomputed the defects that set a limit in VASP, or come within 0.15 eV of that, on VASP's structures, with its own PAW files and elemental energies. The conditions of growth, the permittivity and HSE06's shift of the band edges weren't recomputed. Our DFT code's orbitals weren't examined, so VASP's runs decide which states count, and which of them move with a band edge. VASP's values are in brackets. Counted from its band edge into the gap, the p-type limit is 0.32 eV (0.32) and the n-type limit is −0.35 eV (−0.34)."], "run_times": {"this_calculation": ["Our DFT code, r²SCAN single point, 4 runs (1 k-point): from 11 s (71 atoms, charged cell) to 24 s (71 atoms, spin-polarised, charged cell) on 4 vCPUs (AMD EPYC), summing to 61 s.", "pydefect, finite-size charge corrections, 3 runs: 2 s each on 4 vCPUs (Intel Xeon), summing to 6 s.", "Together these used 4.5 vCPU-minutes."]}}], "notes_on_the_results": {"notes": ["Aligned by the mean electrostatic potential, HSE06's valence-band top lies 0.62 eV below r²SCAN's, and its conduction-band bottom 0.11 eV above r²SCAN's, whose gap is 2.77 eV with the supercell's settings. The chemical potentials are bounded by the crystal's competing phases, calculated in our DFT code with r²SCAN at 0 K, and by N₂ at 1000 K and 1 bar, with free energies from CODATA and the NIST-JANAF tables. Any lower form of its own formula is ignored. These energies put the crystal 85 meV per atom above its competing phases of other formulas, so it is taken as level with them, which narrows the chemical potentials' range or fixes them. No growth is in equilibrium with so unstable a crystal. Its own atoms' chemical potentials are on average 0.09 eV higher than those that are used, and one element's may be many times that, which could shift a limit either way.", "p-type limit: 0.32 eV, counted from the valence-band top into the gap. With the Fermi level there, the N vacancy (+) costs nothing. This is with chemical potentials, counted from the elements at 0 K, of 0.00 eV for In, −3.06 eV for Al and −0.20 eV for N, in equilibrium with elemental In, solid AlN from the Materials Project and solid InN from the Materials Project. By these energies the crystal can't form from N₂ at 1000 K and 1 bar (−1.03 eV for N), so the growth that needs the least of that gas is taken, whether or not it is the best. For p-type doping it is usually the worst.", "In that growth, with the Fermi level at the valence-band top, the formation energies, in the order in which the donors would pin it, are −0.32 eV for the N vacancy (+), −0.45 eV for the N vacancy (2+, spin 1/2), −0.16 eV for the N vacancy (3+), 0.39 eV for interstitial Al (3+), 0.58 eV for In on N (4+), 1.71 eV for Al on N (4+), 1.73 eV for interstitial N (3+), 2.93 eV for Al on N (5+, spin 1/2), 3.87 eV for Al on N (6+), 2.13 eV for interstitial In (3+), 1.47 eV for interstitial N (2+, spin 1/2), 2.65 eV for In on N (3+, spin 1/2), 3.50 eV for Al on N (3+, spin 1/2), 3.72 eV for N on Al (3+, spin 1/2), 1.64 eV for interstitial N (+, spin 1), 3.60 eV for N on In (2+), 3.91 eV for N on Al (2+), 3.95 eV for interstitial In (2+, spin 1/2), 4.54 eV for In on N (2+), 5.87 eV for Al on N (2+), 4.33 eV for N on In (+, spin 1/2), 4.64 eV for N on Al (+, spin 1/2), 6.30 eV for interstitial In (+) and 7.01 eV for In on N (+, spin 1/2). Where a defect costs more at a greater charge, by these energies it never takes that charge with the Fermi level in the gap. Around the N vacancy (+), its 2 nearest Al (at first 1.86 Å away) move about 0.25 Å outwards, and its 2 nearest In (at first 2.08 Å away) move about 0.2 Å inwards.", "n-type limit: −0.34 eV, counted from the conduction-band bottom into the gap, and so inside the band. Only with the Fermi level there would the Al vacancy (3−) cost nothing. In a gap this wide, the error in that edge leaves it open whether n-type doping is hindered. This is in the same growth.", "In that growth, with the Fermi level at the conduction-band bottom, the formation energies, in the order in which the acceptors would pin it, are 1.02 eV for the Al vacancy (3−), 2.05 eV for the In vacancy (3−), 2.12 eV for the Al vacancy (2−, spin 1/2), 4.56 eV for N on Al (4−), 2.41 eV for In on Al (2−), 2.58 eV for the In vacancy (2−, spin 1/2), 3.96 eV for N on Al (3−, spin 1/2), 4.17 eV for interstitial N (3−), 6.15 eV for N on In (4−), 4.83 eV for N on In (3−, spin 1/2), 8.26 eV for N on Al (5−, spin 1/2), 10.09 eV for N on Al (6−), 3.93 eV for interstitial N (2−, spin 1/2), 6.76 eV for the N vacancy (3−), 4.75 eV for N on Al (2−), 2.42 eV for interstitial N (−), 5.46 eV for the N vacancy (2−, spin 1/2), 6.12 eV for N on In (2−), 3.52 eV for the N vacancy (−), 14.51 eV for In on N (4−), 16.77 eV for Al on N (4−), 12.96 eV for In on N (3−, spin 1/2), 8.67 eV for In on N (2−), 14.82 eV for Al on N (3−, spin 1/2), 5.42 eV for N on Al (−, spin 1/2), 11.33 eV for Al on N (2−), 5.88 eV for N on In (−, spin 1/2), 8.43 eV for In on N (−, spin 1/2) and 11.13 eV for Al on N (−, spin 1/2). Where a defect costs more at a greater charge, by these energies it never takes that charge with the Fermi level in the gap. Around the Al vacancy (3−), its 4 nearest N (at first 1.91 to 1.98 Å away) move by 0.2 to 0.7 Å outwards.", "HSE06 often falls short in a gap this wide. DD-RSH-CAM, a hybrid whose exact exchange follows the crystal's screening in r²SCAN, puts the band edges 4.1 eV apart, by our DFT code and without spin–orbit coupling. With its edges in place of HSE06's, the same defects would give a p-type limit of 0.77 eV and an n-type limit of −0.20 eV. In our tests on four oxides and nitrides, published n-type limits lay within about 0.2 eV of DD-RSH-CAM's, and three p-type ones between the two hybrids'.", "N on Al (4+), N on In (4+), N on In (3+), In on N (6+) and In on N (5+) are left out, since each doesn't hold that charge here, and takes electrons from the valence band or from distant atoms. N on In (6−), N on In (5−) and In on Al (−) are left out, since each doesn't hold that charge here, and gives electrons to the conduction band or to distant atoms. Whether a defect holds a charge was tested only in PBEsol or r²SCAN, so a state that is left out might be held with the Fermi level between r²SCAN's band edge and HSE06's. Both limits lie beyond r²SCAN's own band edges, so such a state could pin the Fermi level sooner. A hole or an electron in a wide orbital that is made of a band's own states is taken to move with that band's edge from r²SCAN to HSE06. The formation energies above include that change, which is 0.23 eV for In on Al (2−)."]}, "run_times": {"this_property": ["Our DFT code, r²SCAN single point (8 atoms, 96 k-points): 5 s on 4 vCPUs (AMD EPYC).", "Our DFT code, HSE06 single point with band energies (8 atoms, 108 k-points, bands at 1 k-point): 18 s on 16 vCPUs (AMD EPYC).", "Our DFT code, r²SCAN single point with band energies (8 atoms, 225 k-points, bands at 4 k-points): 6 s on 4 vCPUs (AMD EPYC).", "Our DFT code, r²SCAN DFPT Γ-point phonons, permittivity and Born charges with their ground state (8 atoms, 160 k-points, further k-points of its own for the field's response): 17 s on 16 vCPUs (AMD EPYC).", "pydefect, finite-size charge corrections, 233 runs: 2 to 3 s each on 4 vCPUs, summing to 7.8 min.", "Our DFT code, r²SCAN DFPT permittivity and Born charges with their ground state (8 atoms, 160 k-points, further k-points of its own for the field's response): 10 s on 16 vCPUs (AMD EPYC).", "Our DFT code, RPA@r²SCAN dielectric matrix at one q-point with its ground state (8 atoms, 6 k-points, 834 empty bands, 150 eV screening cutoff): 14 s on 4 vCPUs (AMD EPYC).", "Our DFT code, DD-RSH-CAM single point (8 atoms, 108 k-points): 23 s on 16 vCPUs (AMD EPYC).", "Our DFT code, DD-RSH-CAM's screened stand-in single point with band energies (8 atoms, 108 k-points, bands at 1 k-point): 37 s on 16 vCPUs (AMD EPYC).", "Its runs, timed or not, include those on the perfect crystal, and any on an element, but not those behind its hull of competing phases."]}}